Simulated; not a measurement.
{"material": "amorphous Nb₀.₆Hf₀.₄O₁.₉₇N₀.₂₂ on GaN", "family": "amorphous insulators on GaN and silicon carbide", "design": {"channel": "GaN", "host": "Nb", "guest": "Hf", "share": 0.4, "nitrogen": 0.1}, "what": "one cell of amorphous Nb₀.₆Hf₀.₄O₁.₉₇N₀.₂₂", "formula": "Hf13Nb19N7O63", "method": "Quenched from the melt with the learned potential PET-MAD, which also gave the vibrations, and relaxed with its cell in r²SCAN (our DFT code). The gap with vibrations is from one snapshot, so its difference from the gap at rest is noisy. A gap is at Γ. It passes over one filled level for every 20 anions, and up to as many empty ones that are spread over fewer than ten atoms. The optical permittivity is from r²SCAN in VASP.", "check_against_measurements": {"summary": "Barriers for holes were compared with 18 photoemission values from three groups, mostly of simple oxides on GaN. A change of insulator within one group's values was 0.63 eV off, against 1.03 eV for predicting no change, but among the metal oxides alone it was hardly better than predicting no change. Barriers for electrons failed the same check (1.6 eV off, no better than no change), and oxynitrides, the interface's own dipole and the other properties are unchecked.", "properties": {"barrier for holes": {"bar": "missed, with an error in a change of 0.63 eV, where 0.5 was allowed and predicting no change gives 1.03", "least_change_taken_as_resolved": "0.65 eV"}}, "failed": {"barrier for electrons": "an error in a change of 1.63 eV, against a bar of 0.50 and 1.60 for predicting no change"}}, "known_limit": "Against 12 measured cases on GaN and SiC, ten of this method's conduction edges were within about 0.8 eV, as often high as low. MgO's was about 3 eV too low, and that of an oxide of Al and Ti 1.5 eV too high. So a change in the barrier for electrons between insulators was no better than predicting none.", "caveats": ["By our own rule, a cell is partly crystallised if its cations' strongest Bragg peak is over half a perfect crystal's. Glassy ones have 0.15 to 0.4 of it, and some lie between.", "The hybrid's gaps of these glasses can miss those of real films by about 2 eV either way. Silica's is 9.9 eV against a measured 8.9 (Afanas'ev and Stesmans, 2000), and MgO's barriers on GaN are 2.3 eV for holes and 0.1 for electrons, against a measured 1.2 and 2.8 (Supardan and colleagues, 2019)."], "quench_ps": 14.4, "partly_crystallised": false, "gap_ev": {"r2scan": 3.332, "hse06": 4.287, "dielectric_dependent_pbe0": 4.843, "dielectric_dependent_pbe0_with_vibrations": 4.704}, "cations": {"Hf": {"anions_around": 5.923, "median_bond_angstrom": 2.093}, "Nb": {"anions_around": 5.368, "median_bond_angstrom": 1.966}}, "largest_force_left_ev_angstrom": 0.047, "structure_from_learned_potential": {"lattice_angstrom": [[11.426, 0.0, 0.0], [0.0, 11.426, 0.0], [0.0, 0.0, 11.426]], "sites_fractional": [["O", 0.027, 0.6521, 0.4514], ["Hf", 0.2168, 0.0443, 0.8085], ["Nb", 0.0402, 0.9734, 0.3665], ["Hf", 0.5148, 0.4909, 0.1002], ["O", 0.1405, 0.4664, 0.3194], ["O", 0.8542, 0.4612, 0.0473], ["O", 0.3301, 0.2087, 0.4806], ["Hf", 0.8154, 0.3024, 0.1087], ["Hf", 0.5236, 0.7068, 0.8866], ["O", 0.7367, 0.7457, 0.3633], ["O", 0.5634, 0.325, 0.4939], ["O", 0.3369, 0.1755, 0.7539], ["Nb", 0.787, 0.1549, 0.8627], ["Nb", 0.066, 0.4837, 0.4577], ["O", 0.6994, 0.7457, 0.8511], ["O", 0.782, 0.6623, 0.6089], ["O", 0.8745, 0.8841, 0.7088], ["O", 0.8084, 0.2699, 0.2754], ["Nb", 0.478, 0.0677, 0.7713], ["O", 0.6495, 0.3669, 0.0875], ["Nb", 0.0663, 0.2964, 0.9506], ["Hf", 0.8931, 0.8781, 0.1369], ["O", 0.7446, 0.3829, 0.6371], ["O", 0.7131, 0.1578, 0.0458], ["N", 0.0907, 0.9326, 0.7632], ["O", 0.901, 0.2249, 0.9659], ["O", 0.6063, 0.5665, 0.2522], ["O", 0.4759, 0.5409, 0.9172], ["O", 0.9001, 0.4555, 0.4287], ["Nb", 0.7163, 0.8683, 0.7525], ["N", 0.3742, 0.9645, 0.2447], ["O", 0.9231, 0.8874, 0.9674], ["Nb", 0.0232, 0.8118, 0.8502], ["N", 0.4947, 0.1505, 0.1919], ["O", 0.4021, 0.5144, 0.4341], ["O", 0.3736, 0.7661, 0.9538], ["O", 0.2909, 0.7599, 0.6291], ["Nb", 0.8218, 0.5046, 0.5672], ["O", 0.0757, 0.7092, 0.7041], ["O", 0.1365, 0.1253, 0.6442], ["N", 0.9316, 0.0629, 0.4695], ["O", 0.9677, 0.4932, 0.6385], ["Nb", 0.5293, 0.4533, 0.3835], ["O", 0.3335, 0.5224, 0.1163], ["O", 0.5945, 0.6626, 0.0572], ["O", 0.7173, 0.884, 0.1606], ["Hf", 0.9831, 0.017, 0.64], ["O", 0.1723, 0.0578, 0.3406], ["O", 0.6616, 0.0372, 0.351], ["Hf", 0.2413, 0.653, 0.0318], ["O", 0.5305, 0.8965, 0.7823], ["N", 0.0937, 0.565, 0.0923], ["Nb", 0.1427, 0.7297, 0.5395], ["O", 0.4022, 0.923, 0.4768], ["O", 0.6455, 0.8523, 0.5988], ["O", 0.176, 0.5564, 0.5756], ["O", 0.493, 0.7307, 0.4823], ["O", 0.4952, 0.6897, 0.7143], ["O", 0.6606, 0.5411, 0.4762], ["Hf", 0.8092, 0.1177, 0.3524], ["O", 0.9068, 0.0335, 0.237], ["O", 0.963, 0.6398, 0.8791], ["O", 0.4455, 0.3412, 0.0019], ["O", 0.1362, 0.7826, 0.959], ["O", 0.4792, 0.3859, 0.2437], ["Nb", 0.3559, 0.8992, 0.0716], ["Nb", 0.4355, 0.8234, 0.634], ["Nb", 0.2337, 0.2523, 0.6067], ["Nb", 0.5942, 0.3002, 0.6555], ["O", 0.1102, 0.158, 0.8846], ["O", 0.2779, 0.9985, 0.9692], ["Hf", 0.3548, 0.4165, 0.8626], ["O", 0.0252, 0.4125, 0.8489], ["O", 0.1203, 0.3318, 0.5219], ["Hf", 0.3344, 0.1409, 0.3115], ["O", 0.0241, 0.8522, 0.2553], ["Hf", 0.109, 0.5347, 0.7477], ["O", 0.2439, 0.7519, 0.404], ["O", 0.5055, 0.1259, 0.922], ["Hf", 0.5682, 0.9789, 0.2164], ["O", 0.3495, 0.9633, 0.7071], ["O", 0.4769, 0.375, 0.7332], ["Nb", 0.9428, 0.5933, 0.0376], ["N", 0.845, 0.6979, 0.1402], ["O", 0.0718, 0.8886, 0.5163], ["O", 0.0363, 0.3202, 0.1153], ["O", 0.5338, 0.803, 0.2654], ["O", 0.2432, 0.5621, 0.8681], ["O", 0.5125, 0.9233, 0.0511], ["Nb", 0.6597, 0.7109, 0.4968], ["O", 0.2593, 0.2578, 0.2221], ["O", 0.2221, 0.3533, 0.9811], ["O", 0.887, 0.1308, 0.7358], ["Nb", 0.6836, 0.7102, 0.1926], ["Nb", 0.5497, 0.219, 0.0565], ["Hf", 0.1937, 0.4061, 0.1611], ["N", 0.572, 0.1347, 0.6595], ["O", 0.6886, 0.2684, 0.8185], ["O", 0.235, 0.383, 0.7223], ["O", 0.2938, 0.7682, 0.1623], ["O", 0.714, 0.0058, 0.8472], ["Nb", 0.3836, 0.8244, 0.3506]]}, "structure_after_r2scan": {"lattice_angstrom": [[11.478, 0.18, 0.132], [0.18, 12.107, -0.2], [0.132, -0.2, 10.741]], "sites_fractional": [["O", 0.0337, 0.648, 0.4382], ["Hf", 0.2154, 0.0607, 0.8232], ["Nb", 0.0422, 0.965, 0.3586], ["Hf", 0.5149, 0.494, 0.0889], ["O", 0.1707, 0.4669, 0.3291], ["O", 0.8578, 0.4567, 0.099], ["O", 0.3231, 0.1998, 0.4741], ["Hf", 0.7982, 0.3106, 0.13], ["Hf", 0.537, 0.6875, 0.8773], ["O", 0.717, 0.7092, 0.3711], ["O", 0.5536, 0.3313, 0.4703], ["O", 0.3353, 0.1654, 0.7399], ["Nb", 0.785, 0.1692, 0.8669], ["Nb", 0.0712, 0.4815, 0.4627], ["O", 0.6905, 0.7767, 0.8612], ["O", 0.7659, 0.6245, 0.6383], ["O", 0.8859, 0.8952, 0.7199], ["O", 0.8136, 0.2511, 0.2935], ["Nb", 0.482, 0.0766, 0.7504], ["O", 0.6315, 0.3625, 0.1168], ["Nb", 0.0639, 0.3138, 0.9776], ["Hf", 0.8909, 0.8568, 0.1403], ["O", 0.7516, 0.355, 0.6057], ["O", 0.7074, 0.1699, 0.0475], ["N", 0.1007, 0.9446, 0.7775], ["O", 0.8957, 0.2501, 0.9762], ["O", 0.5811, 0.5664, 0.2514], ["O", 0.4869, 0.5334, 0.8919], ["O", 0.9088, 0.4654, 0.413], ["Nb", 0.722, 0.8855, 0.755], ["N", 0.384, 0.957, 0.2405], ["O", 0.9192, 0.8853, 0.9676], ["Nb", 0.0325, 0.824, 0.8478], ["N", 0.4922, 0.1423, 0.1903], ["O", 0.4079, 0.5316, 0.4793], ["O", 0.3909, 0.7589, 0.9405], ["O", 0.2847, 0.7547, 0.6453], ["Nb", 0.8126, 0.486, 0.558], ["O", 0.0615, 0.7201, 0.7], ["O", 0.1299, 0.1277, 0.6495], ["N", 0.9323, 0.0498, 0.4718], ["O", 0.9605, 0.4882, 0.6429], ["Nb", 0.5123, 0.4653, 0.3861], ["O", 0.3408, 0.5357, 0.0871], ["O", 0.6086, 0.6395, 0.0441], ["O", 0.7163, 0.8661, 0.1637], ["Hf", 0.9891, 0.0165, 0.6474], ["O", 0.1674, 0.0493, 0.3218], ["O", 0.6596, 0.0309, 0.3467], ["Hf", 0.2307, 0.6585, 0.0334], ["O", 0.5529, 0.9267, 0.7175], ["N", 0.0954, 0.5804, 0.1117], ["Nb", 0.1393, 0.7247, 0.5275], ["O", 0.3683, 0.9153, 0.4815], ["O", 0.7086, 0.8301, 0.5843], ["O", 0.1665, 0.5587, 0.5859], ["O", 0.4935, 0.7517, 0.4702], ["O", 0.5251, 0.7095, 0.689], ["O", 0.6559, 0.5287, 0.479], ["Hf", 0.8077, 0.1018, 0.3548], ["O", 0.9038, 0.0133, 0.232], ["O", 0.9715, 0.6519, 0.8894], ["O", 0.4433, 0.3458, 0.9986], ["O", 0.1488, 0.7931, 0.961], ["O", 0.4225, 0.4137, 0.2449], ["Nb", 0.3616, 0.8927, 0.0572], ["Nb", 0.4121, 0.8332, 0.6281], ["Nb", 0.2209, 0.2485, 0.6056], ["Nb", 0.5919, 0.2981, 0.6368], ["O", 0.1178, 0.1777, 0.9099], ["O", 0.273, 0.0016, 0.9871], ["Hf", 0.3473, 0.4265, 0.8575], ["O", 0.0143, 0.4469, 0.8965], ["O", 0.1126, 0.3311, 0.516], ["Hf", 0.3264, 0.1275, 0.3016], ["O", 0.0287, 0.8396, 0.2524], ["Hf", 0.0781, 0.5557, 0.7645], ["O", 0.2557, 0.7325, 0.3997], ["O", 0.5047, 0.1309, 0.9133], ["Hf", 0.5688, 0.9719, 0.2063], ["O", 0.3502, 0.9608, 0.7329], ["O", 0.4701, 0.3649, 0.725], ["Nb", 0.9498, 0.576, 0.0466], ["N", 0.8432, 0.6892, 0.1376], ["O", 0.0815, 0.8822, 0.511], ["O", 0.0646, 0.3304, 0.1439], ["O", 0.5337, 0.7993, 0.2434], ["O", 0.2336, 0.5678, 0.8608], ["O", 0.5137, 0.929, 0.0283], ["Nb", 0.6486, 0.6945, 0.5308], ["O", 0.27, 0.2449, 0.2066], ["O", 0.2229, 0.3698, 0.9809], ["O", 0.8965, 0.1349, 0.7428], ["Nb", 0.6825, 0.7026, 0.1965], ["Nb", 0.5406, 0.2214, 0.0573], ["Hf", 0.2473, 0.4017, 0.1716], ["N", 0.5713, 0.1454, 0.6311], ["O", 0.6868, 0.2731, 0.8118], ["O", 0.2318, 0.3679, 0.7249], ["O", 0.3049, 0.7707, 0.1652], ["O", 0.7144, 0.0281, 0.8398], ["Nb", 0.3844, 0.8148, 0.3357]]}, "run_times": ["r²SCAN and HSE06 on the channel's crystal in our DFT code (4 atoms): 11 s on 16 vCPUs (Intel Xeon).", "melt, quench and vibrations of the glass with PET-MAD, 6 runs (102 atoms): 1,365 to 2,168 s each on 4 vCPUs (AMD EPYC, Intel Xeon).", "r²SCAN relaxation of the glass in our DFT code, 6 runs (102 atoms): 364 to 1,121 s each on 16 vCPUs (AMD EPYC, Intel Xeon).", "levels of the glass in our DFT code, once with HSE06 and twice with dielectric-dependent PBE0, 6 runs (102 atoms): 673 to 873 s each on 16 vCPUs (Intel Xeon).", "melt and quench of the insulator on the channel with PET-MAD, 10 runs (282 atoms): 550 to 1,756 s each on 16 vCPUs (AMD EPYC, Intel Xeon).", "r²SCAN relaxation of the stack in our DFT code, 10 runs (372 atoms): 500 to 2,485 s each on 16 vCPUs (AMD EPYC, Intel Xeon)."]}